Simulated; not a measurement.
{"formula": "Cu7Zn2", "space_group": "P-62m", "property": "relaxed structure and formation energy", "method": {"name": "r²SCAN", "program": "dft", "known_error": "On alloys and other crystals with few anions or none in our tests, it missed measured formation enthalpies by 0.05 eV per atom and volumes by 1.5% on average. Its competing phases and elements may have used any of our builds. Put on one zero, their energies agreed within 0.13 meV per atom in nine of ten, but about one magnetic run in fifty ended in another state."}, "notes": ["A learned potential took the relaxation's first steps, and DFT finished it. No distortion of lower symmetry was looked for, except any that an order of spins or orbitals brings, so the crystal may be unstable against one.", "The hull is built from a list of measured and predicted phases of these elements, in the same method. Most of those were relaxed by a learned potential and then loosely by DFT, which in a few left the potential's cell as it was.", "In our tests the cohesive energies of 22 transition metals missed by 0.4 eV per atom on average, and a compound carries its elements' errors in proportion.", "The states at the Fermi level are averaged over about 0.1 eV.", "A label such as Cu1 counts that element's sites, in the structure's order.", "The formation energy is relative to fcc Cu and hcp Zn."], "structure": {"cell": {"a": 6.976, "c": 2.549}, "sites": [["Cu", "1a", 0, 0, 0], ["Cu", "3f", 0.359, 0, 0], ["Cu", "3g", 0.6974, 0, 0.5], ["Zn", "2d", "1/3", "2/3", 0.5]], "relaxed_in": "r²SCAN", "before_relaxation": {"source": "a calculated one from the Alexandria database", "space_group": "P-62m", "cell": {"a": 7.135, "c": 2.544}, "sites": [["Cu", "1a", 0, 0, 0], ["Cu", "3f", 0.3562, 0, 0], ["Cu", "3g", 0.6958, 0, 0.5], ["Zn", "2d", "1/3", "2/3", 0.5]]}}, "values": {"formation_energy_eV_per_atom": -0.026, "energy_above_hull_meV_per_atom": 42, "cohesive_energy_eV_per_atom": 3.38, "band_gap_eV": 0.0, "states_at_fermi_level_per_eV_per_atom": 0.27, "unenhanced_sommerfeld_coefficient_mJ_per_K2_per_mol_of_atoms": 0.63, "density_g_per_cm3": 8.9, "volume_Å3_per_atom": 11.94, "magnetic_order": "none", "dimensions_of_bonding": 3, "is_polar": false, "nearest_neighbours_Å": {"Cu–Zn": 2.44, "Cu–Cu": 2.47}, "neighbours": {"Cu1": "11 Cu (6 at 2.47, 3 at 2.50 and 2 at 2.55 Å)", "Cu2": "9 Cu at 2.50 to 2.68 Å and 4 Zn at 2.58 Å", "Cu3": "2 Zn at 2.44 Å and 10 Cu at 2.47 to 2.68 Å [anticuboctahedron]", "Zn": "9 Cu (3 at 2.44 and 6 at 2.58 Å) and 2 Zn at 2.55 Å"}, "lowest_mixture_of_other_formulas": [{"formula": "Cu3Zn", "space_group": "Pm-3m", "share_of_atoms": 0.889, "formation_energy_eV_per_atom": -0.076, "structure_is_by_analogy": true}, {"formula": "Cu", "share_of_atoms": 0.111}], "energy_above_that_mixture_meV_per_atom": 42}, "notes_on_the_results": {"notes": ["Another structure of this formula, one built by analogy with a form of CuAu₆Zn₂, in space group P4_2/mnm, lies 38 meV per atom below the crystal. That structure has a formation energy of −0.063 eV per atom and 11.9 Å³ per atom, and is listed with 18 atoms in its primitive cell. On its own mesh of k-points, that structure's gap is zero in r²SCAN.", "The relaxed crystal is itself among the listed phases, one from Alexandria.", "No lower state came from starting with parallel spins."]}, "run_times": {"relaxation_and_ground_state": ["The learned potential PET-MAD, first guess at the structure, which DFT may not use (9 atoms): 19 s on 4 vCPUs (AMD EPYC).", "r²SCAN single point, 5 runs (9 atoms): from 11 s (350 k-points, light settings) to 28 s (931 k-points) on 4 vCPUs (Intel Xeon), summing to 1.8 min.", "r²SCAN relaxation (9 atoms, 405 k-points, 6 steps): 42 s on 4 vCPUs (Intel Xeon).", "r²SCAN relaxation (9 atoms, 931 k-points, 5 steps): 21 s on 16 vCPUs (Intel Xeon).", "r²SCAN single point with band energies (9 atoms, 540 k-points, bands at 204 k-points): 29 s on 16 vCPUs (Intel Xeon).", "Together these used 24 vCPU-minutes."]}}